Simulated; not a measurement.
{"formula": "Sm2OSeF2", "space_group": "P6_3/m", "property": "dielectric response", "method": {"name": "r²SCAN perturbation theory, at 0 K", "program": "our DFT code", "known_error": "In our tests against measurements, in r²SCAN, electronic permittivities of main-group and closed-shell compounds were typically 4% too high (65 crystals), and static ones under 20 were 4% off (85, mostly measured at room temperature); in oxides with 4f in the core, three electronic ones were within 7% and four static ones under 30 were 1 to 22% off."}, "notes": ["The indices and the reflectance, at normal incidence, hold well below the gap and above the vibrations, and the polarisability is by Clausius and Mossotti's relation. A single permittivity is a mean over directions, and the single index and the reflectance follow from the mean electronic permittivity. The principal indices are listed lowest first, and the birefringence is their spread.", "Tensors have x along a and y in the plane of a and b, and a Born tensor is that of the atom at its site's listed position, with a row for each direction of the field. An element's sites are numbered in the structure's order.", "The listed frequencies are harmonic, at Γ and transverse, with each degenerate set given once. Stability away from Γ wasn't calculated.", "The remaining notes are on the crystal's structure and ground state.", "Sm is calculated as trivalent, with its 4f electrons held in the core, so their moment and levels are left out. Its PAW file is pslibrary's, regenerated with an added f projector that was set by agreement with VASP.", "Sm's empty 4f level may really lie below the conduction band, and narrow the gap.", "The gap in r²SCAN is usually too narrow, unless a real 4f level lies inside it."], "caution": "Some of these results are doubtful; see the notes after them.", "structure": {"cell": {"a": 13.617, "c": 3.822}, "sites": [["Sm", "6h", 0.0553, 0.2888, 0.25], ["Sm", "6h", 0.1183, 0.6035, 0.25], ["O", "6h", 0.4269, 0.0147, 0.25], ["Se", "6h", 0.4865, 0.2812, 0.25], ["F", "6h", 0.0669, 0.7522, 0.25], ["F", "6h", 0.2088, 0.1072, 0.25]], "relaxed_in": "r²SCAN", "starting_structure": "a calculated one from the Materials Project"}, "values": {"static_permittivity": 13.3, "electronic_permittivity": 4.45, "ionic_permittivity": 8.83, "refractive_index": 2.11, "principal_refractive_indices": [2.049, 2.049, 2.224], "birefringence": 0.175, "reflectance_below_the_gap": 0.127, "electronic_polarisability_Å3_per_formula_unit": 13.1, "static_permittivity_tensor": [[12.4, 0, 0], [0, 12.4, 0], [0, 0, 15.1]], "electronic_permittivity_tensor": [[4.2, 0, 0], [0, 4.2, 0], [0, 0, 4.95]], "born_charges_e": [{"site": "Sm1", "mean": 4.02, "tensor": [[4.63, 0.43, 0], [0.46, 3.51, 0], [0, 0, 3.92]]}, {"site": "Sm2", "mean": 3.85, "tensor": [[3.58, 0.58, 0], [0.7, 3.45, 0], [0, 0, 4.52]]}, {"site": "O", "mean": -2.73, "tensor": [[-2.01, -0.15, 0], [-0.37, -3.38, 0], [0, 0, -2.81]]}, {"site": "Se", "mean": -2.08, "tensor": [[-1.68, 0.31, 0], [0.34, -1.81, 0], [0, 0, -2.74]]}, {"site": "F1", "mean": -1.58, "tensor": [[-1.73, -0.52, 0], [-0.55, -1.46, 0], [0, 0, -1.57]]}, {"site": "F2", "mean": -1.48, "tensor": [[-1.09, 0.3, 0], [0.37, -2.01, 0], [0, 0, -1.33]]}], "infrared_active_frequencies_cm-1": [74, 89, 119, 132, 136, 157, 166, 234, 247, 257, 308, 326, 354, 397, 436, 477], "permittivity_that_each_adds": [0.02, 0.01, 0.42, 1.8, 1.04, 1.08, 0.12, 0.91, 1.71, 0.07, 0.23, 0.39, 0.03, 0.29, 0.6, 0.1], "other_optical_frequencies_cm-1": [57, 63, 72, 72, 75, 91, 99, 106, 107, 107, 108, 110, 119, 122, 126, 128, 130, 136, 146, 155, 155, 164, 166, 179, 182, 186, 193, 200, 217, 236, 239, 242, 243, 244, 267, 296, 298, 319, 327, 331, 335, 338, 340, 371, 380, 395, 402, 410, 430, 431, 437, 484, 491, 532], "highest_polar_longitudinal_frequency_cm-1": 521}, "ground_state": {"method": "r²SCAN", "program": "our DFT code", "energy_above_hull_meV_per_atom": 0, "magnetic_order_without_4f_moments": "none"}, "notes_on_the_results": {"notes": ["The k-mesh may be coarse for the vibrations. It wasn't refined further, since a small error in their forces would change the static permittivity by under 4%.", "Of the 8.83 that the ions add to the mean permittivity, 1.80 comes from the vibration at 132 cm⁻¹ (kinetic energy 74% Se and 25% Sm), 1.71 from that at 247 cm⁻¹ (79% F and 15% Sm) and 1.08 from that at 157 cm⁻¹ (72% Se and 22% Sm). The lowest vibration that adds 0.1 or more is at 119 cm⁻¹ (62% Sm and 33% Se), and adds 0.42. The polar vibrations' mean frequency, weighted by what each adds and taken over inverse squares, is 173 cm⁻¹.", "The lowest optical vibration's kinetic energy is 82% Sm, and the highest one's 84% O.", "The structure's symmetry forbids piezoelectricity."]}, "run_times": {"this_property": ["Our DFT code, r²SCAN DFPT Γ-point phonons, permittivity and Born charges with their ground state (36 atoms, 24 k-points, 160-point k-mesh for the field's response in a reduced basis): 32 min on 16 vCPUs (AMD EPYC)."]}}